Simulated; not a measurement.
{"formula": "Mg3Rh3CuZn2", "space_group": "P-62m", "property": "electric field gradients and quadrupole couplings", "method": {"name": "r²SCAN", "program": "dft", "known_error": "In our tests on 74 crystals, 83 quadrupole couplings of various elements lay typically 10% from the measured ones, and within 25% four times in five, though small ones can be far off."}, "notes": ["The gradients are for atoms at rest. Vzz is the tensor's principal value of largest size. A coupling is the size of eQVzz/h, for the isotope's tabulated quadrupole moment Q (Stone, IAEA, INDC(NDS)-0833, 2021)."], "caution": "Some of these results are doubtful; see the notes after them.", "values": {"sites": {"Mg": {"Vzz_1e21_V_per_m2": 0.6, "asymmetry": 0.88, "isotope": "25Mg", "quadrupole_coupling_size_MHz": 2.88, "highest_NQR_line_MHz": 0.776}, "Rh": {"Vzz_1e21_V_per_m2": -10.2, "asymmetry": 0.03}, "Cu": {"Vzz_1e21_V_per_m2": 4.54, "asymmetry": 0.0, "Vzz_axis": "along c", "isotope": "63Cu", "quadrupole_coupling_size_MHz": 24.2, "highest_NQR_line_MHz": 12.1}, "Zn": {"Vzz_1e21_V_per_m2": 1.7, "asymmetry": 0.0, "isotope": "67Zn", "quadrupole_coupling_size_MHz": 5.02, "highest_NQR_line_MHz": 1.51}}}, "structure": {"cell": {"a": 7.12, "c": 2.953}, "sites": [["Mg", "3f", 0.2853, 0, 0], ["Rh", "3g", 0.6258, 0, 0.5], ["Cu", "1b", 0, 0, 0.5], ["Zn", "2c", "1/3", "2/3", 0]], "relaxed_in": "r²SCAN", "starting_structure": "a calculated one from the Alexandria database"}, "ground_state": {"method": "r²SCAN", "program": "dft", "energy_above_hull_meV_per_atom": 78, "magnetic_order": "none"}, "notes_on_the_results": {"notes": ["By Löwdin's projections, Cu's d orbitals hold 9.86 electrons, and dxy + dx²−y² − (dxz + dyz)/2 − dz² is −0.01, with z along the axis of Vzz. These counts move charge from anions to cations, so they compare only between sites with like neighbours, and to about 0.03 electron. A positive imbalance makes Vzz more positive, but uneven p orbitals, which aren't counted, often outweigh it.", "At Mg, Rh and Zn, a coarser mesh of k-points may change the gradient by up to a quarter, or by 0.04 × 10²¹ V/m² where it is small.", "Where the asymmetry is near 1, Vzz's sign and axis say little."]}, "run_times": {"this_property": ["r²SCAN single point with electric field gradients (9 atoms, 4,032 k-points): 34 s on 16 vCPUs (AMD EPYC).", "r²SCAN single point with electric field gradients (9 atoms, 1,701 k-points): 48 s on 4 vCPUs (Intel Xeon).", "r²SCAN single point (9 atoms, 833 k-points): 38 s on 4 vCPUs (Intel Xeon).", "Together these used 15 vCPU-minutes."]}}